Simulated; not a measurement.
{"formula": "Ti2AuSi2", "space_group": "P4/mbm", "property": "orbital make-up of the electronic states", "method": {"name": "r²SCAN, with Löwdin's projections of the states", "program": "our DFT code", "known_error": "In our tests on 61 crystals, our DFT code and VASP agreed within 0.05 eV on a centre and 1 point on a share nine times in ten, but another choice of orbitals often changes a share by 10 to 60% of itself, and typically moves a centre by 0.1 eV, or by 0.3 for an early metal's d and 0.7 for a metal's p."}, "notes": ["Our DFT code projects the states on free atoms' orbitals, made orthogonal by Löwdin's method, and our own script averages over energy, so counts and shares are approximate.", "A shell's centre is the mean energy of the middle 80% of its filled states, over all its element's atoms, and its marks are the means around their 10% and 90% points. Its count includes its share of the bonds, so a formally empty shell has one too.", "Energies are from the Fermi level, and states are counted down to −12 eV, or −17 for Ti 3d and Si 3p. A shell may have gaps between its marks, so its centre is a mean and needn't be a level. Weight in a distant band can pull a mark far out, and the centre too.", "Densities of states are of both spins, and are converged to about 5%, except beside narrow peaks and in dips. Those at the Fermi level are averaged over about 0.1 eV, so beside a steep edge they take in its tail.", "The rest of the states lies in shells that aren't named, such as most elements' outer s, or in no orbital, as between the atoms. Most metals' empty p shells aren't projected on, so their neighbours' counts and shares take in part of that weight.", "These states are calculated without spin–orbit coupling, which would split Au 5d."], "structure": {"cell": {"a": 6.422, "c": 3.66}, "sites": [["Ti", "4g", 0.1714, 0.6714, 0], ["Au", "2b", 0, 0, 0.5], ["Si", "4h", 0.3736, 0.8736, 0.5]], "relaxed_in": "r²SCAN", "starting_structure": "a calculated one from the Alexandria database"}, "values": {"filled_shells": {"Ti 3d": {"electrons_per_atom": 3.1, "centre_eV": -2.13, "lower_mark_eV": -6.2, "upper_mark_eV": -0.3}, "Au 5d": {"electrons_per_atom": 9.5, "centre_eV": -6.13, "lower_mark_eV": -7.6, "upper_mark_eV": -4.0}, "Si 3p": {"electrons_per_atom": 3.1, "centre_eV": -4.44, "lower_mark_eV": -8.2, "upper_mark_eV": -1.6}}, "states_at_the_fermi_level_per_eV_per_atom": 0.5, "mean_states_per_eV_per_atom_in_ranges_from_the_fermi_level": {"−1.5 to 0 eV": 0.55, "−0.3 to 0 eV": 0.47, "0 to 0.3 eV": 0.54, "0 to 1.5 eV": 0.77}, "shares_at_the_fermi_level_percent": {"Ti 3d": 84, "Si 3p": 6, "Au 5d": 3, "the rest": 7}, "states_at_the_fermi_level_per_eV_per_atom_of_its_element": {"Ti 3d": 1.06, "Au 5d": 0.083, "Si 3p": 0.073}}, "ground_state": {"method": "r²SCAN", "program": "our DFT code", "energy_above_hull_meV_per_atom": 28, "magnetic_order": "none"}, "notes_on_the_results": {"notes": ["Within 1.5 eV of the Fermi level the density of states, per eV and atom and averaged over about 0.1 eV, is highest (1.04) at +1.15 eV. Within 1.5 eV of the Fermi level it is lowest (0.36) at −0.45 eV."]}, "run_times": {"this_property": ["Our DFT code, r²SCAN single point with density of states (10 atoms, 360 k-points, 1,800-point k-mesh for the density of states): 14 s on 16 vCPUs (Intel Xeon)."]}}